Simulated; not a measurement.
{"formula": "BaSr3Ca2Mo2O12", "space_group": "R3m", "property": "Pockels effect", "method": {"name": "r²SCAN perturbation theory for χ⁽²⁾, the Raman tensors, the Born charges and the vibrations at Γ, in a clamped cell at 0 K and at low optical frequency", "program": "The DFT code, with our own scripts for combining those by Veithen, Gonze and Ghosez's formula", "known_error": "In our tests of χ⁽²⁾, from which the electrons' part follows, on 17 crystals with gaps over 1.5 eV in r²SCAN, a main entry was typically 15% from the one measured with infrared light and at worst 3 times it, in NaNO₂, and small entries were far rougher."}, "notes": ["The electrons' response keeps r²SCAN's own gap, which is about 2.5 eV on its k-mesh, though a mesh can miss the band edges. The electrons' part of r doesn't rest on the vibrations, and is given for its own best directions.", "The remaining notes are on the crystal's structure and ground state.", "The gap in r²SCAN is typically 20 to 30% too narrow, by our tests."], "structure": {"cell": {"a": 5.842, "c": 28.94}, "sites": [["Ba", "3a", 0, 0, -0.0011], ["Sr", "3a", 0, 0, 0.2416], ["Sr", "3a", 0, 0, 0.4948], ["Sr", "3a", 0, 0, 0.7472], ["Ca", "3a", 0, 0, 0.1242], ["Ca", "3a", 0, 0, 0.6242], ["Mo", "3a", 0, 0, 0.3753], ["Mo", "3a", 0, 0, 0.8747], ["O", "9b", 0.1568, 0.8432, 0.3394], ["O", "9b", 0.1559, 0.8441, 0.8376], ["O", "9b", 0.1798, 0.8202, 0.58], ["O", "9b", 0.1822, 0.8178, 0.0823]], "relaxed_in": "r²SCAN", "starting_structure": "a calculated one from the Materials Project"}, "values": {"largest_r_pm_per_V": null, "largest_n3r_pm_per_V": null, "largest_n3r_over_the_permittivity_along_the_field_pm_per_V": null, "largest_electrons_part_pm_per_V": 0.51, "refractive_indices_for_light_polarised": {"across c": 2.082, "along c": 2.07}}, "ground_state": {"method": "r²SCAN", "program": "dft", "energy_above_hull_meV_per_atom": 52, "magnetic_order": "none"}, "notes_on_the_results": {"notes": ["No r is given. A vibration at Γ is imaginary, at 169i cm⁻¹, so in r²SCAN the crystal would distort, unless zero-point motion or heat holds it. The ions' response is given only at a minimum. That vibration's kinetic energy is 100% O. Moving the atoms along the vibration at 169i cm⁻¹ would lower the space group to R3."]}, "run_times": {"this_property": ["r²SCAN DFPT Raman tensors and χ⁽²⁾ with their ground state (20 atoms, 4×4×4 k-mesh, further k-points of its own for the field's response): 1.9 min on 16 vCPUs (AMD EPYC).", "r²SCAN DFPT Γ-point phonons, permittivity and Born charges with their ground state (20 atoms, 64 k-points, further k-points of its own for the field's response): 7.0 min on 4 vCPUs (Intel Xeon Platinum 8488C).", "Together these used 58 vCPU-minutes."]}}